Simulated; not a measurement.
{"formula": "BaFeN2", "space_group": "C2/c", "property": "band gap", "method": {"name": "HSE06, without phonons or spin–orbit coupling", "program": "dft", "known_error": "In our tests on 44 magnetic insulators of 3d metals, HSE06 missed the measured gap, mostly an edge of absorption, by 0.7 eV on average, and was usually too wide."}, "notes": ["Whether the gap is direct is judged in the zone of the magnetic cell, which is twice as large as the crystal's primitive cell and folds its bands.", "HSE06 can open a false gap in a magnetic chalcogenide, pnictide or intermetallic compound of V, Cr, Fe, Co or Ni that is really a metal, or make a real gap far too wide: in one of our tests three times the measured one.", "The remaining notes are on the crystal's structure and ground state.", "r²SCAN can give a metal moments that are too large, or that the real one lacks, and can choose the wrong order."], "caution": "The crystal's structure or ground state is in some doubt; see the notes after the results.", "structure": {"cell": {"a": 6.168, "b": 9.686, "c": 4.656, "beta": 109.96}, "sites": [["Ba", "4e", 0, 0.1497, 0.25], ["Fe", "4e", 0, 0.5069, 0.25], ["N", "8f", 0.1937, 0.4127, 0.1003]], "relaxed_in": "r²SCAN", "starting_structure": "a calculated one from the Alexandria database"}, "values": {"band_gap_eV": 0.61, "gap_type": "indirect", "least_direct_gap_eV": 1.23}, "ground_state": {"method": "r²SCAN", "program": "dft", "energy_above_hull_meV_per_atom": 43, "band_gap_eV": 0.0, "magnetic_order": "antiferromagnetic"}, "notes_on_the_results": {"notes": ["The structure was relaxed as a metal's, since r²SCAN leaves it no gap.", "The remaining notes are on the crystal's structure and ground state.", "The crystal lies 43 meV per atom above another structure of this formula, one built by analogy with a form of BaMnN₂, in space group Cmce.", "Without a U, r²SCAN may turn an insulating nitride with moments into a metal: in our tests HSE06 opened a gap of over 0.3 eV in 12 of 40 such metals."]}, "run_times": {"this_property": ["HSE06 single point with band energies (16 atoms, 72 k-points, bands at 9 k-points, spin-polarised): 62 s on 16 vCPUs (AMD EPYC).", "HSE06 single point with band energies (16 atoms, 72 k-points, bands at 9 k-points, spin-polarised): 45 s on 32 vCPUs (AMD EPYC).", "PBEsol+U single point, 2 runs (16 atoms, 12 k-points, spin-polarised): 8 to 11 s each on 4 vCPUs (AMD EPYC).", "PBEsol+U search for the lowest filling of the orbitals (16 atoms, 12 k-points, spin-polarised, light settings): 12 s on 4 vCPUs (AMD EPYC).", "Together these used 43 vCPU-minutes."]}}